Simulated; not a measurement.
{"formula": "Na8P8O24·6H2O", "space_group": "P-1", "property": "relaxed structure and formation energy", "method": {"name": "r²SCAN", "program": "dft", "known_error": "On oxides and halides in our tests, it missed measured formation enthalpies by 0.07 eV per atom and volumes by 1% on average. Its competing phases and elements may have used any of our builds. Put on one zero, their energies agreed within 0.13 meV per atom in nine of ten, but about one magnetic run in fifty ended in another state."}, "notes": ["The hull is built from a list of measured and predicted phases of these elements, in the same method. Most of those were relaxed by a learned potential and then loosely by DFT, which in a few left the potential's cell as it was.", "The formation energy leaves out zero-point energy, which matters with so much hydrogen.", "A label such as Na1 counts that element's sites, in the structure's order.", "The formation energy is relative to bcc Na, H₂ molecules, black P (measured enthalpies usually start from red P or else from white P, which lies higher) and O₂ molecules.", "Our list of phases has no other structure of this formula, so none was compared.", "The gap in r²SCAN is typically 20 to 30% too narrow, by our tests."], "values": {"formation_energy_eV_per_atom": -1.977, "energy_above_hull_meV_per_atom": 30, "cohesive_energy_eV_per_atom": 4.55, "band_gap_eV": 5.63, "gap_is_direct": false, "least_direct_gap_eV": 5.65, "density_g_per_cm3": 2.21, "volume_Å3_per_atom": 11.96, "magnetic_order": "none", "dimensions_of_bonding": 3, "is_polar": false, "nearest_neighbours_Å": {"H–O": 0.96, "P–O": 1.48, "Na–O": 2.3}, "neighbours": {"Na1 and Na4": "6 O at 2.31 to 2.66 Å [more O from 3.21 Å]", "Na2": "5 O at 2.33 to 2.50 Å", "Na3": "6 O at 2.30 to 2.45 Å [NaO₆ octahedron, angles 83 to 104°; 1 more O at 3.18 Å]", "H1, H2, H5 and H6": "1 O at 0.97 to 0.98 Å, facing 1 O at 1.79 to 1.91 Å (O–H···O 166 to 177°)", "H3": "1 O at 0.97 Å, facing 1 O at 2.05 Å (O–H···O 136°)", "H4": "1 O at 0.96 Å, facing 1 O at 2.40 Å (O–H···O 115°)", "P1, P2, P3 and P4": "4 O at 1.48 to 1.62 Å", "O1, O4, O5, O7, O10 and O12": "1 P at 1.48 to 1.50 Å and 2 Na at 2.30 to 2.55 Å", "O2 and O11": "2 H at 0.96 to 0.97 Å (105 to 107° apart) and 2 Na at 2.34 to 2.41 Å (Na–O–Na 102 to 104°)", "O3, O6, O9 and O14": "2 P at 1.60 to 1.62 Å (125 to 138° apart)", "O8 and O13": "1 P at 1.49 to 1.50 Å and 3 Na at 2.38 to 2.66 Å", "O15": "2 H at 0.98 Å (107° apart) and 1 Na at 2.31 Å"}, "shortest_distances_of_other_pairs_Å": {"Na–Na": 3.41}, "lowest_mixture_of_other_formulas": [{"formula": "NaH2PO4", "space_group": "P2_1/c", "share_of_atoms": 0.552, "formation_energy_eV_per_atom": -1.922, "structure_is_from": "the Materials Project"}, {"formula": "Na2H2P2O7", "space_group": "Fddd", "share_of_atoms": 0.448, "formation_energy_eV_per_atom": -2.112, "structure_is_from": "the Materials Project"}], "energy_above_that_mixture_meV_per_atom": 30}, "structure": {"cell": {"a": 6.569, "b": 10.001, "c": 11.146, "alpha": 104.36, "beta": 101.36, "gamma": 90.88}, "sites": [["Na", "2i", 0.0058, 0.1576, 0.1326], ["Na", "2i", 0.2542, 0.5313, 0.9133], ["Na", "2i", 0.3167, 0.0573, 0.3913], ["Na", "2i", 0.431, 0.2183, 0.7409], ["H", "2i", 0.0407, 0.8806, 0.1462], ["H", "2i", 0.1882, 0.1039, 0.9126], ["H", "2i", 0.2251, 0.3092, 0.533], ["H", "2i", 0.4519, 0.3541, 0.5329], ["H", "2i", 0.463, 0.9754, 0.1219], ["H", "2i", 0.4579, 0.842, 0.0114], ["P", "2i", 0.0892, 0.7244, 0.3084], ["P", "2i", 0.1791, 0.8587, 0.5884], ["P", "2i", 0.2768, 0.4793, 0.1979], ["P", "2i", 0.4689, 0.7461, 0.761], ["O", "2i", 0.0224, 0.8869, 0.6688], ["O", "2i", 0.0459, 0.0897, 0.9224], ["O", "2i", 0.0549, 0.7698, 0.4514], ["O", "2i", 0.0877, 0.3908, 0.1251], ["O", "2i", 0.1203, 0.3204, 0.7726], ["O", "2i", 0.2222, 0.5914, 0.3172], ["O", "2i", 0.223, 0.8307, 0.282], ["O", "2i", 0.3163, 0.9731, 0.5769], ["O", "2i", 0.3206, 0.738, 0.6262], ["O", "2i", 0.3424, 0.7366, 0.8568], ["O", "2i", 0.3654, 0.2799, 0.5415], ["O", "2i", 0.3714, 0.136, 0.2076], ["O", "2i", 0.4034, 0.5489, 0.1302], ["O", "2i", 0.4285, 0.3977, 0.2839], ["O", "2i", 0.4675, 0.1096, 0.9036]], "relaxed_in": "r²SCAN", "before_relaxation": {"source": "a measured one from the Crystallography Open Database", "space_group": "P-1", "cell": {"a": 6.622, "b": 10.031, "c": 11.25, "alpha": 104.06, "beta": 101.21, "gamma": 90.88}, "sites": [["Na", "2i", 0.0064, 0.1592, 0.1352], ["Na", "2i", 0.2486, 0.5269, 0.913], ["Na", "2i", 0.3149, 0.0608, 0.3927], ["Na", "2i", 0.4196, 0.2145, 0.7357], ["H", "2i", 0.05, 0.888, 0.136], ["H", "2i", 0.12, 0.11, 0.9], ["H", "2i", 0.25, 0.32, 0.517], ["H", "2i", 0.44, 0.356, 0.54], ["H", "2i", 0.47, 0.946, 0.12], ["H", "2i", 0.48, 0.85, 0.01], ["P", "2i", 0.0972, 0.726, 0.311], ["P", "2i", 0.1811, 0.857, 0.5881], ["P", "2i", 0.2811, 0.4812, 0.1984], ["P", "2i", 0.4672, 0.7443, 0.761], ["O", "2i", 0.0238, 0.8848, 0.6666], ["O", "2i", 0.0369, 0.0917, 0.9235], ["O", "2i", 0.0618, 0.7676, 0.4522], ["O", "2i", 0.0955, 0.3935, 0.1257], ["O", "2i", 0.1101, 0.3144, 0.7704], ["O", "2i", 0.224, 0.5912, 0.3164], ["O", "2i", 0.2328, 0.8316, 0.2872], ["O", "2i", 0.317, 0.9718, 0.5769], ["O", "2i", 0.3224, 0.7379, 0.6274], ["O", "2i", 0.3409, 0.7343, 0.8552], ["O", "2i", 0.3598, 0.2896, 0.539], ["O", "2i", 0.3739, 0.1386, 0.2082], ["O", "2i", 0.4067, 0.5515, 0.1317], ["O", "2i", 0.4316, 0.3987, 0.2832], ["O", "2i", 0.4666, 0.1119, 0.9026]]}}, "measured": ["The calculation began from the structure of COD 1007209 (Schuelke et al., Journal of Solid State Chemistry, 1992, doi:10.1016/0022-4596(92)90090-I)."], "notes_on_the_results": {"notes": ["DFT reaches this structure both by itself and after a learned potential has taken the relaxation's first steps. No distortion of lower symmetry was looked for, except any that an order of spins or orbitals brings, so the crystal may be unstable against one.", "Through its 5 to 6 O, each Na shares edges with 3 to 4 Na, and corners with 0 to 1 Na (Na–O–Na 116°) and 4 to 5 P. Through their 4 O, P1 and P4 each share corners with 4 Na and 2 P (P–O–P 125 to 138°). Through their 4 O, P2 and P3 each share corners with 5 Na and 2 P (P–O–P 125 to 138°).", "The relaxed crystal is itself among the listed phases, one from the Materials Project, and the Materials Project or the COD lists a sample in its space group.", "No moments survive from a start with parallel spins.", "The band gap is indirect, from the zone-boundary point k = (0, 0.5, −0.5) to Γ. The least direct gap lies at Γ. Here k is in the reciprocal axes of the conventional cell."]}, "run_times": {"relaxation_and_ground_state": ["The learned potential PET-MAD, first guess at the structure, which DFT may not use (58 atoms): 24 s on 4 vCPUs (AMD EPYC).", "r²SCAN single point, 3 runs (58 atoms): from 20 s (16 k-points, spin-polarised) to 28 s (60 k-points) on 16 vCPUs (AMD EPYC), summing to 69 s.", "r²SCAN relaxation, 2 runs (58 atoms): 23 s (16 k-points, 7 steps) and 27 s (12 k-points, 10 steps) on 16 vCPUs (AMD EPYC).", "r²SCAN single point with band energies, 2 runs (58 atoms, 16 k-points): 20 s (bands at 29 k-points) and 36 s (bands at 81 k-points) on 16 vCPUs (AMD EPYC).", "Together these used 48 vCPU-minutes."]}}